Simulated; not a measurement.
{"formula": "SrCuO2", "space_group": "P4/mmm", "property": "altermagnetism and spin splitting", "method": {"name": "r²SCAN", "program": "dft", "known_error": "Its classing of a given order agreed with a second analysis for all 137 antiferromagnets in our tests, so it is as sure as the calculated order and structure."}, "notes": ["These values belong to the calculated collinear order, which may well not be the real one, and another order would have others.", "In the calculated order, spins are opposed in half of the Cu–Cu pairs at 3.45 Å and in all at 3.91 Å. The real crystal's pattern can be another.", "The remaining notes are on the crystal's structure and ground state.", "Without a U, r²SCAN can turn an insulating oxide or halide with moments into a metal.", "r²SCAN can give a metal moments that are too large, or that the real one lacks, and can choose the wrong order."], "structure": {"cell": {"a": 3.907, "c": 3.448}, "sites": [["Sr", "1a", 0, 0, 0], ["Cu", "1d", 0.5, 0.5, 0.5], ["O", "2e", 0, 0.5, 0.5]], "relaxed_in": "r²SCAN", "starting_structure": "a calculated one from the Open Quantum Materials Database"}, "values": {"is_altermagnet": false, "largest_spin_moment_within_a_sphere_μB": 0.46}, "ground_state": {"method": "r²SCAN", "program": "dft", "energy_above_hull_meV_per_atom": 9, "magnetic_order": "antiferromagnetic"}, "notes_on_the_results": {"notes": ["It isn't an altermagnet, since a translation takes one spin's atoms to the other's, which makes the two spins' bands the same at every k-point. None of the orders that were searched is one.", "The remaining notes are on the crystal's structure and ground state.", "The crystal lies 9 meV per atom above another structure of this formula, one from the Materials Project in space group Cmcm."]}}